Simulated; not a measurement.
{"formula": "CaBePF", "space_group": "P4/nmm", "property": "spin–orbit splittings at the band edges", "method": {"name": "r²SCAN with spin–orbit coupling", "program": "dft", "known_error": "In our tests on 11 semiconductors with no atom heavier than tellurium, r²SCAN's split-off energies were typically 5% under the measured ones (in Carrier and Wei, arXiv:cond-mat/0403409), while its gaps are usually too narrow, and its spin splittings have had only one test against measurement (Sakano et al., arXiv:1205.3005)."}, "notes": ["The bands, and so the gap, were made self-consistent with spin–orbit coupling, with no atom moved.", "The crystal has an inversion, which with time reversal keeps every level twofold, so no band's spins are split.", "The remaining notes are on the crystal's structure and ground state.", "The gap in r²SCAN is typically 20 to 30% too narrow, by our tests."], "values": {"r²SCAN_gap_without_the_coupling_eV": 1.71, "r²SCAN_gap_with_the_coupling_eV": 1.69, "valence_top_at": "Γ", "conduction_bottom_at": "Γ", "valence_spin_splitting_meV": 0, "valence_spin_splitting_coefficient_α_eV_Å": 0, "conduction_spin_splitting_meV": 0, "conduction_spin_splitting_coefficient_α_eV_Å": 0}, "structure": {"origin_choice": 2, "cell": {"a": 3.708, "c": 8.479}, "sites": [["Ca", "2c", 0.25, 0.25, 0.3395], ["Be", "2a", 0.75, 0.25, 0], ["P", "2c", 0.25, 0.25, 0.8508], ["F", "2b", 0.75, 0.25, 0.5]], "relaxed_in": "r²SCAN", "starting_structure": "a calculated one from the Alexandria database"}, "ground_state": {"method": "r²SCAN", "program": "dft", "energy_above_hull_meV_per_atom": 0, "magnetic_order": "none"}, "notes_on_the_results": {"notes": ["Without the coupling, neither edge is a threefold level that lies clear of the other bands, so no split-off energy is given."]}, "run_times": {"this_property": ["r²SCAN+SOC single point with band energies (8 atoms, 72 k-points, with a search for the band edges over many further k-points): 4 s on 16 vCPUs (AMD EPYC)."]}}